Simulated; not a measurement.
{"formula": "Nb2AuAl", "space_group": "P4/mmm", "property": "Mössbauer parameters", "of": {"nucleus": "197Au"}, "method": {"name": "r²SCAN", "program": "dft", "known_error": "Those of linear gold(I) were 11 to 38% too small, and those of square-planar gold(III) up to 1.9 mm/s off, most of all where the measured one is near zero."}, "notes": ["Spin–orbit coupling is left out, which can move the gradients at and beside Au. In our tests it moved some heavy elements' by next to nothing, and Bi's in Bi₂Se₃ by over half.", "The line was fitted to shifts from −1.47 to +2.45 mm/s, so one outside that range may be further off."], "values": {"sites": {"Au": {"isomer_shift_mm_per_s": null, "quadrupole_splitting_mm_per_s": -2.47, "Vzz_1e21_V_per_m2": -23.3, "asymmetry": 0, "Vzz_axis": "along c"}}}, "structure": {"cell": {"a": 3.9, "c": 4.449}, "sites": [["Nb", "2e", 0, 0.5, 0.5], ["Au", "1a", 0, 0, 0], ["Al", "1c", 0.5, 0.5, 0]], "relaxed_in": "r²SCAN", "starting_structure": "a calculated one from the Alexandria database"}, "ground_state": {"method": "r²SCAN", "program": "dft", "energy_above_hull_meV_per_atom": 34, "magnetic_order": "none"}, "notes_on_the_results": {"notes": ["The parameters are for atoms at rest. Velocities are for the γ ray of 77.3 keV. The splitting has the sign of eQVzz, for the ground level's tabulated quadrupole moment Q of +547 mb (Stone, IAEA, INDC(NDS)-0833, 2021).", "At Au the isomer shift comes out as +4.13 mm/s.", "By Löwdin's projections in the DFT code, Au's d orbitals hold 9.47 electrons, and dxy + dx²−y² − (dxz + dyz)/2 − dz² is +0.02, with z along the axis of Vzz. These counts move charge from anions to cations, so they compare only between sites with like neighbours, and to about 0.03 electron. A positive imbalance makes Vzz more positive, but uneven p orbitals, which aren't counted, often outweigh it.", "The isomer shift is against a source in Pt, from the density at the nucleus by a straight line that is fitted to the measured shifts of 12 sites. It misses those by nearly a fifth of their range, so the shift isn't given as a value.", "The remaining notes are on the crystal's structure and ground state.", "The crystal lies 34 meV per atom above another structure of this formula, one built by analogy with a form of V₂AuAl, in space group I4/mmm."]}, "run_times": {"this_property": ["r²SCAN single point with electric field gradients (4 atoms, 14,400 k-points): 98 s on 4 vCPUs (Intel Xeon).", "r²SCAN single point with electric field gradients on a coarser k-mesh as a check (4 atoms, 5,832 k-points): 19 s on 4 vCPUs (Intel Xeon).", "r²SCAN single point (4 atoms, 3,136 k-points): 19 s on 4 vCPUs (AMD EPYC).", "Together these used 9.1 vCPU-minutes."]}}